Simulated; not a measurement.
{"formula": "FeGeOSe", "space_group": "Pca2_1", "property": "Bader charges", "method": {"name": "r²SCAN, with Bader's analysis of the density", "program": "our DFT code", "known_error": "In our tests on over 100 crystals, our DFT code's and VASP's mean charges of an element differed by 0.01 e in the median, and by about 0.3 e at most, in perchlorates, where our DFT code's match a calculation with all the electrons."}, "notes": ["A Bader charge is not an oxidation state: in a salt it's usually smaller, and in an alloy it also counts how the atoms share the space.", "Our own script averages the atoms' charges, and gives any maximum of the density on a bond between two like atoms of a non-metal or metalloid to those atoms.", "The remaining notes are on the crystal's structure and ground state.", "r²SCAN can choose the wrong magnetic order, or give one to a crystal that really has none."], "caution": "The crystal's structure or ground state is in some doubt; see the notes after the results.", "structure": {"cell": {"a": 8.091, "b": 7.036, "c": 5.373}, "sites": [["Fe", "4a", 0.0876, 0.1496, 0], ["Ge", "4a", 0.1088, 0.6089, 0.1415], ["O", "4a", 0.0233, 0.4112, 0.9421], ["Se", "4a", 0.0978, 0.1329, 0.4741]], "relaxed_in": "r²SCAN", "starting_structure": "a calculated one from the Open Quantum Materials Database"}, "values": {"mean_charges_e": {"Fe": 1.09, "Ge": 1.16, "O": -1.3, "Se": -0.95}, "mean_basin_volumes_Å3": {"Fe": 12.9, "Ge": 20.4, "O": 14.4, "Se": 28.8}}, "ground_state": {"method": "r²SCAN", "program": "our DFT code", "energy_above_hull_meV_per_atom": 215, "magnetic_order": "antiferromagnetic"}, "notes_on_the_results": {"notes": ["The remaining notes are on the crystal's structure and ground state.", "In its magnetic order, a distortion shifts atoms by up to 0.02 Å, which is averaged out in the structure that is given.", "Without a U, the gap in r²SCAN of a compound with moments on an open d shell can be several times too narrow."]}, "run_times": {"this_property": ["Our DFT code, r²SCAN single point with Bader charges (32 atoms, 75 k-points, spin-polarised): 5.2 min on 16 vCPUs (AMD EPYC)."]}}